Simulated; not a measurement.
{"defect": "Al in place of Si", "place": "9.5 Å from the electrode's outer plane at interface 1, in the amorphous SiO₂", "stack": "amorphous SiO₂ between TaN(001) electrodes with 4.0 more O per nm²", "series": ["Al in place of the oxide's cation, in a stack of amorphous SiO₂ between TaN(001) electrodes with 4.0 more O per nm², by its depth", "Impurities in place of the oxide's cation in the middle of the oxide, in a stack of amorphous SiO₂ between TaN(001) electrodes with 4.0 more O per nm², by the element", "Al in place of the oxide's cation in the middle of the oxide, for amorphous SiO₂ between electrodes, by the electrode"], "model": "The clean cell has 281 atoms and an area of 126 Å², with sides of 11.2 and 11.2 Å. It repeats the electrode and the oxide with no vacuum, so it's a shorted capacitor with two interfaces, whose outer planes of metal are 19.9 Å apart. The electrode is 5 atomic planes of stoichiometric rock-salt TaN(001). It has r²SCAN's lattice. The oxide has 5 O atoms beyond its formula for each interface. The learned potential PET-MAD melted the oxide and cooled it over 19 ps to its bulk's density, with springs that kept the electrode whole, the silica fully bonded and the layers from mixing. r²SCAN took the lowest of 3 such stacks, tried 28 local disturbances on it (none of the last round lowered it by over 0.06 eV), and relaxed its atoms and period. It is one model, and a real interface has many structures. A barrier comes from a straight line through the oxide's inner potentials, extended towards the metal, though in a glass they can bend. ", "method": "Plane-wave PAW DFT, with waves that fade out about a cutoff of 510 eV and end at 561, a shifted 2×2×1 k-mesh and 0.2 eV of Gaussian smearing, extrapolated to none. The meta-GGA r²SCAN and the screened hybrid HSE06 each relaxed all the atoms, and the meta-GGA LAK is a single point on r²SCAN's structures. Each functional's last run had a search for lower electronic states, and a free spin unless a note says otherwise. A hybrid gives the oxide the widest gap of these, and is the least suited to the metal. The learned potential PET-MAD relaxed 15 starts at this site. r²SCAN relaxed 3 of the resulting forms, and then the lowest with its ions moved as for a higher and a lower charge. HSE06 began from r²SCAN's lowest, from any near rival of another charge, and with those moves if a level lay near the Fermi level. Before r²SCAN's lowest form was chosen, another learned potential relaxed 64 distortions of the best so far, and r²SCAN relaxed 2 of the new forms that it gave. The lattice is the clean stack's. Every formation energy includes r²SCAN's step to a 4×4×1 mesh, which is −0.00 eV. The oxide's band edges are its bulk's in the same functional, lined up by the potential at its inner atoms. A glass's lie in the tails of its bands. The cell is neutral, so any charge on the defect comes from the electrodes, whose Fermi level sets it. Every value is for this cell's 8.0 × 10¹³ defects per cm², with no correction to a lone defect. Inside the oxide that density favours smaller charges, lowers a positive defect's levels and raises a negative one's. No value has vibrations or temperature.", "known_errors": "Against 10 measured barriers for electrons, in stacks with stoichiometric interfaces, HSE06 was 1.34 eV off on average (42% of their size), mostly too low. That failed our check, as it did no better between like cases than predicting no change. Against 8 measured barriers for electrons, in stacks with oxidised interfaces, HSE06 was 0.80 eV off on average (25% of their size), mostly too low. That failed our check, as it did no better between like cases than predicting no change. A defect's shift of the barrier had the measured sign in 9 of 9 cases in HSE06, as a median over sites, though 7 of those medians were under 0.1 eV. No formation energy or size of a shift was checked. Where this model's barriers differ from a real gate's, a defect inside the oxide can take another charge there, and its energy differs by about its charge times that. In r²SCAN, doubling the cell's area (at one k-point) lowered the formation energies of charged defects inside the oxide by 0.07 to 0.21 eV in HfO₂ (four cases, averaging 3.5% of their mean size) and by 0.4 to 0.5 eV in SiO₂ (three, 23%). It moved two in amorphous Al₂O₃ by −0.1 and +0.7 eV, the second of which had rebuilt the small cell's glass, and two at an interface by up to 0.06 eV. A harder search, from other random starts, agreed within 0.02 eV in 22 of 23 sampled cases, and lowered one O vacancy in a glass by 1.4 eV (23%). Both used only PET-MAD. Further starts from another learned potential lowered 5 of 50 cases by over 0.1 eV, by a median of 0.4 eV (19%) and up to 4.8, and the method says whether this case had those. No search annealed, so a lower form can still be missed, above all in a glass.", "notes": ["In r²SCAN O167 has left its site, 8.3 Å from the electrode's outer plane at interface 1, in the amorphous SiO₂, for a place 1.9 Å away and 8.4 Å from the electrode's outer plane at interface 1, in the amorphous SiO₂. O156 also moved by over 1.7 Å. So the values are of the defect together with that rearrangement.", "By a continuum model that is good to about a factor of two, with a charge of −1 its periodic copies raise the formation energy by roughly 0.3 eV, against a lone defect's between the same electrodes."], "conventions": "A formation energy exchanges atoms with fcc Al and Si. A solid element has its r²SCAN structure and no spin, and a hybrid's energy for a metal is a doubtful zero. Edges and peaks count from the Fermi level, and the near atoms' places from the defect, with z rising through the oxide from interface 1 to 2. The barrier runs from the Fermi level to the oxide's conduction edge, and HSE06's is for its own relaxed stack. The bands' shift fades towards a far electrode because the two are shorted. A peak is one in the density of Kohn–Sham states on the oxide's atoms near the defect, between −5 and +2.8 eV, and isn't a charge transition level. An orbital of both spins that lay wholly on those atoms would count as two states. The defect's charge state counts from the clean site, and is inferred from the count of electrons, the spin and the electrode's gain of Bader electrons, where those agree. Other charge states are given if they were found within 0.7 eV in r²SCAN, or 0.35 in HSE06. The electrode's gain is a tenth to four fifths of the charge, since the oxide's polarisation offsets part of it, and its outer layer can take part.", "the_site_in_the_clean_stack_in_r²SCAN": [{"atom": "Si153", "bonds_angstrom": ["O 1.60", "O 1.61", "O 1.63", "O 1.64"], "bader_charge": 3.35}], "inferred_charge_state": {"HSE06": "−1", "LAK": "−1", "r²SCAN": "−1"}, "electron_barrier_of_the_clean_interface_eV": {"HSE06": 3.38, "LAK": 2.73, "r²SCAN": 3.01}, "agreement_of_the_functionals": {"formation_energy": "opposite signs, with a spread of 0.57 eV, or 259% of its mean size"}, "relaxed_structure": {"HSE06": {"bonds_angstrom": {"Al282": {"O258": 1.73, "O241": 1.74, "O167": 1.74, "O262": 1.76}}, "new_bonds_between_host_atoms_angstrom": {"O156–Si255": 1.66, "Si213–O258": 1.55}, "broken_bonds_angstrom": {"O167–Si213": 3.72, "Si255–O258": 3.45}, "largest_move_of_a_host_atom_angstrom": {"within 5 Å": 1.86, "beyond": 0.66}, "near_atoms_angstrom": {"Al282": [0.0, 0.0, 0.0], "O258": [1.7, -0.25, -0.24], "O241": [-0.33, -0.78, 1.53], "O167": [-0.71, -1.15, -1.11], "O262": [-0.62, 1.47, -0.74], "O156": [0.51, 1.61, 1.66], "Si144": [-0.47, -1.74, -2.53], "Si213": [2.92, -0.31, -1.19], "Si265": [-0.36, -1.91, 2.6], "Si155": [-1.06, 2.96, -0.94], "Si255": [1.91, 2.46, 1.9], "O201": [-0.05, -0.62, -3.72], "Si226": [-0.13, 2.22, 3.07], "O154": [2.57, -0.37, -2.8], "O209": [-3.33, 0.22, 2.06], "O178": [1.01, -2.52, -2.85], "O243": [-0.41, -3.4, 2.01]}}, "r²SCAN": {"bonds_angstrom": {"Al282": {"O258": 1.74, "O241": 1.75, "O167": 1.75, "O262": 1.77, "O156": 2.28}}, "new_bonds_between_host_atoms_angstrom": {"O156–Si255": 1.66, "Si213–O258": 1.56}, "broken_bonds_angstrom": {"O167–Si213": 3.74, "Si255–O258": 3.39}, "largest_move_of_a_host_atom_angstrom": {"within 5 Å": 1.89, "beyond": 0.67}}}, "other_minima_without_the_electronic_search": {"r²SCAN": [{"eV_higher": 0.38, "bonded_to": "five O"}]}, "electrons": {"HSE06": {"oxide_edges_nearest_the_defect_in_the_clean_stack_eV": {"valence": -4.13, "conduction": 3.34}, "those_edges_as_the_layer_of_defects_shifts_them_eV": {"valence": -3.21, "conduction": 4.26}, "peaks_that_it_adds_in_that_gap": [{"eV": -2.38, "state": "filled", "states_on_the_near_atoms": 6.7, "mostly_on": ["O167", "O241", "O262", "O258"]}], "bader_electrons_gained_by_the_electrode": -0.46, "bader_charges": {"Al282": 2.61, "O258": -1.67, "O241": -1.67, "O167": -1.67, "O262": -1.67}, "their_changes_from_the_clean_stack": {"O258": 0.0, "O241": -0.01, "O167": -0.01, "O262": -0.01}, "spin_on_the_near_atoms_muB": 0.0, "shift_of_the_oxide's_bands_eV_by_distance_from_that_interface": {"4 Å": 0.09, "6 Å": 0.85, "10 Å": 0.87, "13 Å": 0.65, "16 Å": 0.21}}, "LAK": {"oxide_edges_nearest_the_defect_in_the_clean_stack_eV": {"valence": -3.52, "conduction": 2.7}, "those_edges_as_the_layer_of_defects_shifts_them_eV": {"valence": -2.55, "conduction": 3.67}, "peaks_that_it_adds_in_that_gap": [{"eV": -2.36, "state": "filled", "states_on_the_near_atoms": 3.6, "mostly_on": ["O262", "O241", "O258", "O167"]}, {"eV": -1.69, "state": "filled", "states_on_the_near_atoms": 6.4, "mostly_on": ["O167", "O241", "O262", "O258"]}], "bader_electrons_gained_by_the_electrode": -0.46, "bader_charges": {"Al282": 2.63, "O258": -1.69, "O241": -1.69, "O167": -1.68, "O262": -1.69, "O156": -1.7}, "their_changes_from_the_clean_stack": {"O258": 0.0, "O241": 0.0, "O167": 0.0, "O262": -0.01, "O156": 0.01}, "spin_on_the_near_atoms_muB": 0.0, "shift_of_the_oxide's_bands_eV_by_distance_from_that_interface": {"4 Å": 0.15, "6 Å": 0.9, "10 Å": 0.93, "13 Å": 0.71, "16 Å": 0.28}}, "r²SCAN": {"oxide_edges_nearest_the_defect_in_the_clean_stack_eV": {"valence": -3.38, "conduction": 2.98}, "those_edges_as_the_layer_of_defects_shifts_them_eV": {"valence": -2.42, "conduction": 3.95}, "peaks_that_it_adds_in_that_gap": [{"eV": -1.51, "state": "filled", "states_on_the_near_atoms": 5.3, "mostly_on": ["O167", "O258", "O241", "O262"]}], "bader_electrons_gained_by_the_electrode": -0.45, "bader_charges": {"Al282": 2.62, "O258": -1.68, "O241": -1.68, "O167": -1.67, "O262": -1.68, "O156": -1.69}, "their_changes_from_the_clean_stack": {"O258": 0.0, "O241": -0.01, "O167": -0.01, "O262": -0.01, "O156": 0.01}, "spin_on_the_near_atoms_muB": 0.0, "shift_of_the_oxide's_bands_eV_by_distance_from_that_interface": {"4 Å": 0.15, "6 Å": 0.9, "10 Å": 0.93, "13 Å": 0.71, "16 Å": 0.28}}}, "run_times": ["search of the defect's forms with the learned potential PET-MAD (281 atoms): 190 s on 16 vCPUs (AMD EPYC).", "relaxation with r²SCAN, 2 runs (281 atoms): 135 to 861 s each on 16 vCPUs (AMD EPYC, Intel Xeon).", "single point with r²SCAN, 4 runs (281 atoms): 427 to 2,502 s each on 32 vCPUs (AMD EPYC, AMD EPYC 9755).", "relaxation with r²SCAN, 7 runs (281 atoms): 625 to 2,022 s each on 32 vCPUs (AMD EPYC, AMD EPYC 9755, Intel Xeon).", "relaxations with a learned potential, and not DFT (281 atoms): 13 s on one shared H100.", "single point with HSE06, 2 runs (281 atoms): 190 to 192 s each on one H200.", "relaxation with HSE06 (281 atoms): 74 s on one H200.", "relaxation with HSE06 (281 atoms): 5,623 s on 60 vCPUs (Intel Xeon).", "relaxation with HSE06, 2 runs (281 atoms): 30 to 45 s each on one H100.", "single point with HSE06 (281 atoms): 254 s on one H100.", "single point with LAK, 2 runs (281 atoms): 858 to 2,597 s each on 32 vCPUs (AMD EPYC, AMD EPYC 9755)."]}